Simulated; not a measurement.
{"formula": "Y2Ni4Ge3Sb", "space_group": "P-4m2", "property": "orbital make-up of the electronic states", "method": {"name": "r²SCAN, with Löwdin's projections of the states", "program": "our DFT code", "known_error": "In our tests on 61 crystals, our DFT code and VASP agreed within 0.05 eV on a centre and 1 point on a share nine times in ten, but another choice of orbitals often changes a share by 10 to 60% of itself, and typically moves a centre by 0.1 eV, or by 0.3 for an early metal's d and 0.7 for a metal's p."}, "notes": ["Our DFT code projects the states on free atoms' orbitals, made orthogonal by Löwdin's method, and our own script averages over energy, so counts and shares are approximate.", "A shell's centre is the mean energy of the middle 80% of its filled states, over all its element's atoms, and its marks are the means around their 10% and 90% points. Its count includes its share of the bonds, so a formally empty shell has one too.", "Energies are from the Fermi level, and states are counted down to −12 eV, or −17 for Y 4d, Ge 4s, Ge 4p, Sb 5s and Sb 5p. A shell may have gaps between its marks, so its centre is a mean and needn't be a level. Weight in a distant band can pull a mark far out, and the centre too.", "Densities of states are of both spins, and are converged to about 5%, except beside narrow peaks and in dips. Those at the Fermi level are averaged over about 0.1 eV, so beside a steep edge they take in its tail.", "The rest of the states lies in shells that aren't named, such as most elements' outer s, or in no orbital, as between the atoms. Most metals' empty p shells aren't projected on, so their neighbours' counts and shares take in part of that weight.", "The d shell of Y is wide enough to take in part of the neighbours' states, so its weight in the filled states and at the Fermi level can be too high.", "These states are calculated without spin–orbit coupling, which would split Sb 5p."], "values": {"filled_shells": {"Y 4d": {"electrons_per_atom": 2.1, "centre_eV": -2.81, "lower_mark_eV": -8.2, "upper_mark_eV": -0.4}, "Ni 3d": {"electrons_per_atom": 8.9, "centre_eV": -2.14, "lower_mark_eV": -3.6, "upper_mark_eV": -1.0}, "Ge 4s": {"electrons_per_atom": 1.4, "centre_eV": -9.18, "lower_mark_eV": -11.0, "upper_mark_eV": -4.5}, "Ge 4p": {"electrons_per_atom": 3.1, "centre_eV": -3.56, "lower_mark_eV": -6.2, "upper_mark_eV": -0.9}, "Sb 5s": {"electrons_per_atom": 1.5, "centre_eV": -10.63, "lower_mark_eV": -12.9, "upper_mark_eV": -4.6}, "Sb 5p": {"electrons_per_atom": 3.4, "centre_eV": -4.62, "lower_mark_eV": -8.5, "upper_mark_eV": -1.3}}, "states_at_the_fermi_level_per_eV_per_atom": 0.49, "mean_states_per_eV_per_atom_in_ranges_from_the_fermi_level": {"−1.5 to 0 eV": 0.74, "−0.3 to 0 eV": 0.59, "0 to 0.3 eV": 0.5, "0 to 1.5 eV": 0.35}, "shares_at_the_fermi_level_percent": {"Ni 3d": 43, "Y 4d": 23, "Ge 4p": 19, "Sb 5p": 4, "Ge 4s": 3, "Sb 5s": 1, "the rest": 6}, "states_at_the_fermi_level_per_eV_per_atom_of_its_element": {"Y 4d": 0.57, "Ni 3d": 0.53, "Ge 4s": 0.05, "Ge 4p": 0.32, "Sb 5s": 0.065, "Sb 5p": 0.2}}, "structure": {"cell": {"a": 4.127, "c": 9.763}, "sites": [["Y", "2g", 0, 0.5, 0.2331], ["Ni", "1a", 0, 0, 0], ["Ni", "1b", 0.5, 0.5, 0], ["Ni", "2g", 0, 0.5, 0.6375], ["Ge", "1c", 0.5, 0.5, 0.5], ["Ge", "2g", 0, 0.5, 0.8765], ["Sb", "1d", 0, 0, 0.5]], "relaxed_in": "r²SCAN", "starting_structure": "a calculated one from the Alexandria database"}, "ground_state": {"method": "r²SCAN", "program": "our DFT code", "energy_above_hull_meV_per_atom": 76, "magnetic_order": "none"}, "notes_on_the_results": {"notes": ["Within 1.5 eV of the Fermi level the density of states, per eV and atom and averaged over about 0.1 eV, is highest (1.57) at the lower end of that range. Within 1.5 eV of the Fermi level it is lowest (0.18) at +1.20 eV."]}, "run_times": {"this_property": ["Our DFT code, r²SCAN single point with density of states (10 atoms, 324 k-points, 1,792-point k-mesh for the density of states): 39 s on 16 vCPUs (AMD EPYC)."]}}